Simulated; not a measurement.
{"formula": "Nb9Mn4Ge", "space_group": "I4/mcm", "property": "electric field gradients and quadrupole couplings", "method": {"name": "r²SCAN", "program": "dft", "known_error": "In our tests on 74 crystals, none a known magnet or with a U, 83 quadrupole couplings lay typically 10% from the measured ones, but small ones can be far off, and in four salts with nearly degenerate d orbitals Fe's Mössbauer splittings were mostly 1.6 to 3 times too large."}, "notes": ["The gradients are for atoms at rest. Vzz is the tensor's principal value of largest size. A coupling is the size of eQVzz/h, for the isotope's tabulated quadrupole moment Q (Stone, IAEA, INDC(NDS)-0833, 2021). A site's number counts its element's sites in the structure's order.", "The gradients are those of the magnetic state, whose order, uneven filling of the orbitals or slight distortion can give a site a gradient or an asymmetry that the structure's symmetry forbids. Where it makes a site's atoms differ, the largest is given. An NQR line leaves out the hyperfine field of that order, which would split it.", "The remaining notes are on the crystal's structure and ground state.", "r²SCAN can give a metal moments that are too large, or that the real one lacks, and can choose the wrong order."], "caution": "Some of these results are doubtful; see the notes after them.", "structure": {"cell": {"a": 13.381, "c": 5.152}, "sites": [["Nb", "4b", 0, 0.5, 0.25], ["Nb", "16k", 0.0656, 0.2952, 0], ["Nb", "16k", 0.0816, 0.841, 0], ["Mn", "8e", 0.25, 0.25, 0.25], ["Mn", "8h", 0.1339, 0.6339, 0], ["Ge", "4a", 0, 0, 0.25]], "relaxed_in": "r²SCAN", "starting_structure": "a guess, made by putting other elements into another crystal's structure, and relaxing or resizing it with learned potentials"}, "values": {"sites": {"Nb1": {"Vzz_1e21_V_per_m2": 16.6, "asymmetry": 0.0, "Vzz_axis": "along c (towards a neighbouring Nb)", "isotope": "93Nb", "quadrupole_coupling_size_MHz": 129, "highest_NQR_line_MHz": 21.5}, "Nb2": {"Vzz_1e21_V_per_m2": 11.9, "asymmetry": 0.09, "Vzz_axis": "at right angles to c (towards a neighbouring Nb)", "isotope": "93Nb", "quadrupole_coupling_size_MHz": 92.0, "highest_NQR_line_MHz": 15.3}, "Nb3": {"Vzz_1e21_V_per_m2": 2.22, "asymmetry": 0.64, "Vzz_axis": "at right angles to c (towards a neighbouring Nb)", "isotope": "93Nb", "quadrupole_coupling_size_MHz": 17.2, "highest_NQR_line_MHz": 2.76}, "Mn1": {"Vzz_1e21_V_per_m2": 1.79, "asymmetry": 0.52, "isotope": "55Mn", "quadrupole_coupling_size_MHz": 14.3, "highest_NQR_line_MHz": 4.1}, "Mn2": {"Vzz_1e21_V_per_m2": 1.22, "asymmetry": 0.24, "isotope": "55Mn", "quadrupole_coupling_size_MHz": 9.7, "highest_NQR_line_MHz": 2.88}, "Ge": {"Vzz_1e21_V_per_m2": 12.6, "asymmetry": 0.0, "isotope": "73Ge", "quadrupole_coupling_size_MHz": 59.7, "highest_NQR_line_MHz": 9.95}}}, "ground_state": {"method": "r²SCAN", "program": "dft", "energy_above_hull_meV_per_atom": 8, "magnetic_order": "antiferromagnetic", "kind_of_order_is_decided_in_this_method": false}, "notes_on_the_results": {"notes": ["By Löwdin's projections, Nb1's d orbitals hold 4.43 electrons, and dxy + dx²−y² − (dxz + dyz)/2 − dz² is −0.20, with z along the axis of Vzz; Nb2's d orbitals hold 4.41 electrons, and dxy + dx²−y² − (dxz + dyz)/2 − dz² is −0.20, with z along the axis of Vzz; Nb3's d orbitals hold 4.38 electrons, and dxy + dx²−y² − (dxz + dyz)/2 − dz² is −0.09, with z along the axis of Vzz. These counts move charge from anions to cations, so they compare only between sites with like neighbours, and to about 0.03 electron. A positive imbalance makes Vzz more positive, but uneven p orbitals, which aren't counted, often outweigh it.", "At Mn1, Mn2 and Ge, a coarser mesh of k-points may change the gradient by up to a quarter, or by 0.04 × 10²¹ V/m² where it is small.", "The remaining notes are on the crystal's structure and ground state.", "The magnetic order is undecided, since the lowest states are too close to rank with confidence.", "Against the structure on which the magnetic orders were first compared, the lowest one's relaxation shifts atoms by up to 0.06 Å."]}, "run_times": {"this_property": ["r²SCAN single point with electric field gradients, 2 runs (28 atoms, spin-polarised): 2.9 min (135 k-points) and 5.5 min (320 k-points) on 16 vCPUs (Intel Xeon).", "r²SCAN single point (28 atoms, 192 k-points, spin-polarised): 4.9 min on 16 vCPUs (Intel Xeon).", "Together these used 3.6 vCPU-hours."]}}